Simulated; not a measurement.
{"formula": "NaFe(SO4)F·2H2O", "space_group": "P2_1/m", "property": "magnetic ground state among collinear orders", "method": {"name": "r²SCAN+U (U = 2.5 eV on Fe)", "program": "dft", "known_error": "On oxides and halides with a U in our tests, it told rightly whether a magnet has a net moment or is an antiferromagnet in 158 of 184, missed measured ordered moments by 0.3 μB on average, and gave an order to 10 of 11 that really have none. Its competing phases and elements may have used one too. Put on one zero, their energies agreed within 0.13 meV per atom in nine of ten, but about one magnetic run in fifty ended in another state."}, "notes": ["The moments are spins alone, and a site's is that within a sphere whose radius is about 0.4 of its atom's shortest bond.", "In our tests on oxides, the gap in r²SCAN with a U missed measured ones by 0.5 eV on average, and was about as often too wide as too narrow."], "caution": "Some of these results are doubtful; see the notes after them.", "structure": {"cell": {"a": 5.739, "b": 7.355, "c": 7.246, "beta": 113.65}, "sites": [["Na", "2e", 0.3718, 0.25, 0.7986], ["Fe", "2a", 0, 0, 0], ["H", "4f", 0.3037, 0.5913, 0.3807], ["H", "4f", 0.4311, 0.0685, 0.3113], ["S", "2e", 0.8442, 0.25, 0.3039], ["O", "2e", 0.1061, 0.25, 0.4527], ["O", "2e", 0.6621, 0.25, 0.4071], ["O", "4f", 0.2143, 0.5859, 0.8274], ["O", "4f", 0.3399, 0.5469, 0.2681], ["F", "2e", 0.1197, 0.25, 0.9704]], "relaxed_in": "r²SCAN+U (U = 2.5 eV on Fe)", "starting_structure": "a calculated one from the Materials Project"}, "values": {"magnetic_order": "antiferromagnetic", "kind_of_order_is_decided_in_this_method": true, "net_moment_μB_per_formula_unit": 0.0, "site_moments_μB": {"Fe": [3.44, -3.44]}, "list_of_orders": [{"order": "spins opposed in all of the Fe–Fe pairs at 3.68 Å, all at 5.74 Å and all at 7.22 Å", "energy_meV_per_magnetic_atom": -11.8}, {"order": "spins opposed in all of the Fe–Fe pairs at 3.68 Å, none at 5.74 Å and all at 7.22 Å", "energy_meV_per_magnetic_atom": -11.7}, {"order": "the ground state's order (spins opposed in all of the Fe–Fe pairs at 3.68 Å, none at 5.74 Å and none at 7.22 Å)", "energy_meV_per_magnetic_atom": -11.7}, {"order": "spins opposed in all of the Fe–Fe pairs at 3.68 Å, all at 5.74 Å and none at 7.22 Å", "energy_meV_per_magnetic_atom": -11.7}, {"order": "parallel spins", "energy_meV_per_magnetic_atom": 0}]}, "ground_state": {"method": "r²SCAN+U", "program": "dft", "energy_above_hull_meV_per_atom": 0}, "notes_on_the_results": {"notes": ["By their coarse meshes of k-points, the list's energies can be several meV off.", "Spins are opposed in all of the Fe–Fe pairs at 3.68 Å. The spins form alternating (010) layers, 3.7 Å apart.", "This is the lowest state found from 13 collinear starts. The list's distances and energies, per Fe, are from rougher runs with fewer k-points, on the structure relaxed from parallel spins. With the full k-points, and relaxed only where that promised a gain, this state lies 11.7 meV per Fe below parallel spins. Relaxing this order promised next to no gain, so its structure is the one to which the parallel start relaxed. The list leaves out further states, from −5.9 up.", "The electrons with a U may settle in several states, and this is the lowest that a search found in this cell."]}}